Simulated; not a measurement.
{"formula": "Ga3AlN4", "space_group": "Pm", "property": "Pockels effect", "method": {"name": "r²SCAN perturbation theory for χ⁽²⁾, the Raman tensors, the Born charges and the vibrations at Γ, in a clamped cell at 0 K and at low optical frequency", "program": "The DFT code, with our own scripts for combining those by Veithen, Gonze and Ghosez's formula", "known_error": "In our tests on ten bulk crystals with gaps over 1.5 eV in r²SCAN, a main entry was typically 16% from the measured one and 0.6 to 1.3 times it, but three or four times off against films of AlN and GaN, and other entries were rougher."}, "notes": ["r is in Voigt's notation, with x, y and z along a, b and c. Symmetry gives the entries that aren't listed, and all change sign in the inverted crystal.", "Each largest value is over all polarisations of the light and directions of the field. The field's sense, which isn't given, is the one that makes r positive, and its parts' signs follow that.", "A field E changes the refractive index n by −n³rE/2.", "The electrons' and the ions' parts are given for the six largest entries only.", "The remaining notes are on the crystal's structure and ground state.", "The gap in r²SCAN is typically 20 to 30% too narrow, by our tests."], "values": {"largest_r_pm_per_V": 0.86, "largest_n3r_pm_per_V": 10.0, "largest_n3r_over_the_permittivity_along_the_field_pm_per_V": 1.0, "of_the_largest_r": {"light_polarised": "along a", "field": "at θ = 88° from z and φ = 0° from x", "electrons_part_pm_per_V": -0.26, "ions_part_pm_per_V": 1.12, "clamped_permittivity_along_the_field": 10.1, "vibrations_that_give_most": [{"frequency_cm-1": 557, "part_pm_per_V": 0.87, "kinetic_energy": "80% on N and 10% on Al"}]}, "r_pm_per_V": {"r11": 0.86, "r31": -0.42, "r21": -0.41, "r62": -0.18, "r53": -0.17, "r33": 0.16, "r42": -0.14, "r23": -0.1, "r13": 0.02, "r51": 0.02}, "electrons_parts_pm_per_V": {"r11": -0.26, "r31": 0.23, "r21": 0.22, "r62": 0.21, "r53": 0.22, "r33": 0.13}, "ions_parts_pm_per_V": {"r11": 1.12, "r31": -0.65, "r21": -0.63, "r62": -0.39, "r53": -0.39, "r33": 0.03}, "refractive_indices_for_light_polarised": {"at θ = 4° from z and φ = 0° from x": 2.239, "along b": 2.242, "at θ = 86° from z and φ = 180° from x": 2.272}}, "structure": {"cell": {"a": 5.139, "b": 3.163, "c": 5.477, "beta": 90.04}, "sites": [["Ga", "1a", 0, 0, 0], ["Ga", "1a", 0.4994, 0, 0.6653], ["Ga", "1b", 0.0001, 0.5, 0.4964], ["Al", "1b", 0.4987, 0.5, 0.1642], ["N", "1a", 0.3819, 0, 0.0055], ["N", "1a", 0.879, 0, 0.6653], ["N", "1b", 0.3798, 0.5, 0.4909], ["N", "1b", 0.8675, 0.5, 0.1642]], "relaxed_in": "r²SCAN", "starting_structure": "a calculated one from the Materials Project"}, "ground_state": {"method": "r²SCAN", "program": "dft", "energy_above_hull_meV_per_atom": 4, "magnetic_order": "none"}, "notes_on_the_results": {"notes": ["The electrons' response keeps r²SCAN's own gap, which is about 2.9 eV on its k-mesh, though a mesh can miss the band edges. The cell is clamped, as above its acoustic resonances, so the part that a piezoelectric strain adds is left out.", "The product n³r is largest for about the same light and field as r.", "The ratio of n³r to the clamped permittivity along the field is largest for about the same light and field as r.", "The remaining notes are on the crystal's structure and ground state.", "An estimate puts this formula's other structure higher. It rests on a stored DFT result in the DFT code's r²SCAN."]}, "run_times": {"this_property": ["r²SCAN DFPT Raman tensors and χ⁽²⁾ with their ground state (8 atoms, 175 k-points, 360-point k-mesh for the density and further k-points of its own for the field's response): 57 s on 16 vCPUs (AMD EPYC).", "r²SCAN DFPT Γ-point phonons, permittivity and Born charges with their ground state (8 atoms, 168 k-points, further k-points of its own for the field's response): 50 s on 4 vCPUs (Intel Xeon Platinum 8488C).", "Together these used 19 vCPU-minutes."]}}